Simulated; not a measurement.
{"property": "core-level binding energies and their shifts (XPS)", "surface": "bare Si₀.₅Ge₀.₅(100), with buckled dimers (p(2×2))", "species": "SiCl4 (silicon tetrachloride), after a reaction on the surface. It is split into Cl3Si (bonded to the surface's Ge) and Cl (bonded to the surface's Si). Within the adsorbate 1 Si–Cl bond opened.", "structure_from": "r²SCAN+rVV10 in our DFT code relaxed it, after a search with a learned potential. That search was for the whole adsorbate and met this product on the way, so other products may lie lower, and the barrier to it wasn't calculated. In that functional it lies at -2.23 eV from the clean slab and the free adsorbate.", "series": ["Core levels of the products of the adsorption of the chlorosilanes on bare Si₀.₅Ge₀.₅(100), with buckled dimers (p(2×2)), changing the number of Cl", "Core levels of the products of the adsorption of the methylchlorosilanes on bare Si₀.₅Ge₀.₅(100), with buckled dimers (p(2×2)), changing the number of Cl", "Core levels of the products of the adsorption of the compounds SiX4 on bare Si₀.₅Ge₀.₅(100), with buckled dimers (p(2×2)), changing the ligands", "Core levels of the products of the adsorption of the compounds MCl4 on bare Si₀.₅Ge₀.₅(100), with buckled dimers (p(2×2)), changing the central atom M", "Core levels of the products of the adsorption of SiCl4 on the bare (100) faces of group IV, changing the crystal", "Core levels of the products of the adsorption of SiCl4 on Si₀.₅Ge₀.₅(100), changing how the surface is ended"], "slab": "The slab was cut from the bulk crystal, with 7 atomic layers and an H-capped back. The lowest 2 layers and their H are held. Here its cell has 29 Si, 28 Ge, 16 H and 4 Cl in all, on 1.22 nm², which makes 0.82 of the added species per nm². The alloy is one random arrangement, with each layer half Ge and every dimer Si–Ge, whereas Ge gathers at a real face.", "definition": "A binding energy is the energy that takes one electron out of that atom's core shell, with the other electrons relaxed and the nuclei held, as in the main line of an X-ray photoelectron spectrum (XPS). It counts from the clean face's vacuum level, with the substrate's own lines held where they are on the clean face, as spectra are aligned in practice. A measured spectrum counts from the sample's Fermi level, and so lies several eV lower, so it's the distances between the lines here, the substrate's included, that compare with one. A shift is this line less the other, so that a positive one is a higher binding energy. Its initial-state part is the change in the depth of the shell's Kohn–Sham level without a hole, and its final-state part is the rest, which is negative where the hole is better screened. Satellites, multiplets and vibrations are left out.", "method": "Plane-wave PAW DFT in VASP 6.6.1, in r²SCAN, HSE06 and PBEsol, all on that one structure, with a cutoff of 450 eV, real-space projectors, Gaussian smearing of 0.05 eV, a shifted 2×2 mesh, and the Coulomb kernel cut off across the vacuum. The PAW files are Si_GW, Ge_d, H and Cl_GW. Each energy is the difference of two self-consistent total energies, with and without the hole (ΔSCF). The hole is spherical and has no spin, and the rest of the core is frozen. The runs have no spin. The electron leaves the slab. Our own classical correction turns the thin slab, with a hole in every cell, into a thick solid with one hole. It treats the hole as a charge in a layered dielectric (after Komsa and Pasquarello, Phys. Rev. Lett. 110, 095505, 2013), whose permittivity is the slab's own answer to a field in r²SCAN. With a hole the bands' fillings are held, with few or no empty bands, so VASP's warnings of too few bands and of their order are expected. The energy is minimised until a step gains under 3 meV, or for at most 16 steps (twice, if those still gain over 30), in PBEsol from the ground state's orbitals, and then in each other functional from the last one's. That aims at the state which grows out of the ground state, though where the hole pulls an empty level down, electrons can drift into it. Ge's 3d shell is in the valence, so a hole in its 3p shell stands in for one in 3d. HSE06 took one point of that mesh, plus r²SCAN's change from there to the whole mesh. Charges are Bader's, from critic2, and count the hole's own. They're only a rough guide to a shift, since a hole makes its atom's basin swell, and the border between two atoms of one element moves easily. So a species' gain of Bader electrons overstates what the hole draws from the slab, most of all where its atom is bonded to the surface. A bond here is a distance within about 0.4 Å of the sum of two covalent radii.", "scale": "The calculation gives only differences, so each functional is made to match one measured line of each element, which no shift depends on: Si 2p3/2 at 107.1 eV in SiH4 gas (our estimate from the 107.3 eV that Ozaki et al., 2016 give for Si 2p, which we take for the doublet's centre); Cl 2p3/2 at 207.39 eV in HCl gas (as given by Beach, 1985); Ge 3d5/2 at 36.85 eV in GeH4 gas (our estimate from the unresolved doublet's 36.9 eV in Perry and Jolly, 1973, on a later calibration).", "known_errors": "Our lab check was on bare and ended faces of Si, Ge, diamond and SiC, small organic molecules on Si and Ge, and bare III–V faces. r²SCAN missed 31 measured shifts between two lines of one element in one sample by 0.12 eV on average, or 25% of their mean size (HSE06 by 0.12 eV and PBEsol by 0.14 eV), and by 0.6 at most, and had the right sign in 24 of the 25 of 0.2 eV or more. It missed 6 distances between lines of unlike elements by 0.17 eV on average, or 0.06% (HSE06 by 0.16 eV and PBEsol by 0.24 eV), and by 0.3 at most. In a change of those from one species or surface to another it missed by 0.23 eV, or 25% of the changes' mean size. That met our own marks. It had no case like this one, with such a species on this sort of substrate, so these values' errors may be larger. On the molecules by which we chose the PAW files, r²SCAN's shifts differed on average from those of all-electron PySCF, whose whole core relaxes, by 0.18 eV for Si (7%; 6 molecules; 0.11 eV in the final-state part alone), 0.09 eV for Cl (3%; 7 molecules; 0.03 eV in the final-state part alone) and 0.04 eV for Ge (1%; 5 molecules; 0.10 eV in the final-state part alone). In tests on a few insulators and semiconductors, a line moved by 0.03 eV on average and 0.16 at most with the holes twice as far apart, at the same coverage (21 holes, in PBEsol); by 0.03 eV on average and 0.10 at most with a thicker slab (9 holes, in PBEsol); by 0.01 eV on average and 0.08 at most with a finer k-mesh (15 holes, in PBEsol); by 0.03 eV on average and 0.13 at most with a cutoff of 600 eV and exact projectors (9 holes, in r²SCAN). Between our thin slabs of one compound, the distance of the substrate's own lines from each other varies by up to about 0.4 eV (0.7 in SrTiO₃). No shift of a surface species from a free molecule was checked against measurements, and such a one also has the error of the face's vacuum level. The lines are for this coverage, and include the field of the species in the other cells. In three PBEsol tests outside metals, a quarter of the coverage moved a line by 0.14 to 0.37 eV, or 14 to 27% of the species' change to the vacuum level. A line also depends on its structure: bonds 0.02 Å shorter moved one molecule's Hf 4f by 0.22 eV.", "substrate": {"about": "Its own lines are of a hole on one atom near the clean slab's middle, which is only 4 Å under its outermost atoms, moved by their initial-state shifts to the mean of that element's atoms there.", "binding_energy_eV": {"Si 2p3/2": {"r²SCAN": 104.21, "HSE06": 104.23, "PBEsol": 104.29}, "Ge 3d5/2": {"r²SCAN": 33.92, "HSE06": 33.94, "PBEsol": 33.93}}, "standard_deviation_of_those_atoms'_levels_in_r²SCAN_eV": {"Si": 0.13, "Ge": 0.08}, "electronic_permittivity_in_the_slab's_middle_in_r²SCAN": 13.8, "change_of_the_vacuum_level_from_the_clean_face's_in_r²SCAN_eV": 0.25}, "lines": [{"line": "Si 2p3/2", "atom": "Si1", "which_is": "Si in Cl3Si, bonded to 3 Cl, and to Ge of the surface", "atoms_like_it_with_itself": 1, "bond_lengths_ang": {"Cl": [2.04, 2.04, 2.06], "surface Ge": [2.35]}, "height_over_the_clean_face's_outermost_heavy_atom_ang": 1.7, "binding_energy_eV": {"r²SCAN": 107.29, "HSE06": 107.35, "PBEsol": 107.08}, "shifts": [{"from": "the substrate's own line", "eV": {"r²SCAN": 3.08, "HSE06": 3.12, "PBEsol": 2.79}, "initial-state_part_in_r²SCAN_eV": 2.11, "final-state_part_in_r²SCAN_eV": 0.97}, {"from": "free SiCl4's Si bonded to 4 Cl", "eV": {"r²SCAN": -2.91, "HSE06": -2.93, "PBEsol": -2.91}, "initial-state_part_in_r²SCAN_eV": -0.77, "final-state_part_in_r²SCAN_eV": -2.14}], "in_r²SCAN": {"bader_charge_without_and_with_the_hole_e": [2.18, 1.54], "species'_gain_of_bader_electrons_with_the_hole": 0.66, "correction_for_the_hole's_images_already_included_eV": 2.68}}, {"line": "Cl 2p3/2", "atom": "Cl2", "which_is": "Cl, bonded to Si of the surface", "atoms_like_it_with_itself": 1, "bond_lengths_ang": {"surface Si": [2.08]}, "height_over_the_clean_face's_outermost_heavy_atom_ang": 1.5, "binding_energy_eV": {"r²SCAN": 203.88, "HSE06": 203.81, "PBEsol": 203.81}, "shifts": [{"from": "free SiCl4's Cl bonded to Si", "eV": {"r²SCAN": -2.83, "HSE06": -2.91, "PBEsol": -2.88}, "initial-state_part_in_r²SCAN_eV": -0.63, "final-state_part_in_r²SCAN_eV": -2.2}], "in_r²SCAN": {"bader_charge_without_and_with_the_hole_e": [-0.76, -0.03], "species'_gain_of_bader_electrons_with_the_hole": 0.19, "correction_for_the_hole's_images_already_included_eV": 2.56}}, {"line": "Cl 2p3/2", "atom": "Cl3", "which_is": "Cl in Cl3Si, bonded to Si", "atoms_like_it_with_itself": 3, "bond_lengths_ang": {"Si": [2.04]}, "height_over_the_clean_face's_outermost_heavy_atom_ang": 2.6, "binding_energy_eV": {"r²SCAN": 204.74, "HSE06": 204.7, "PBEsol": 204.63}, "shifts": [{"from": "free SiCl4's Cl bonded to Si", "eV": {"r²SCAN": -1.98, "HSE06": -2.02, "PBEsol": -2.06}, "initial-state_part_in_r²SCAN_eV": -0.19, "final-state_part_in_r²SCAN_eV": -1.79}], "in_r²SCAN": {"bader_charge_without_and_with_the_hole_e": [-0.74, 0.0], "species'_gain_of_bader_electrons_with_the_hole": 0.36, "range_of_the_like_atoms'_initial-state_shifts_from_this_one_eV": [-0.02, 0.07], "correction_for_the_hole's_images_already_included_eV": 2.84}}, {"line": "Ge 3d5/2", "atom": "Ge4", "which_is": "surface Ge bonded to 3 Si, and to Si of the species", "atoms_like_it_with_itself": 1, "bond_lengths_ang": {"Si": [2.4, 2.41, 2.45], "species Si": [2.35]}, "height_over_the_clean_face's_outermost_heavy_atom_ang": -0.5, "binding_energy_eV": {"r²SCAN": 34.12, "HSE06": 34.18, "PBEsol": 34.11}, "shifts": [{"from": "the substrate's own line", "eV": {"r²SCAN": 0.2, "HSE06": 0.24, "PBEsol": 0.19}, "initial-state_part_in_r²SCAN_eV": 0.09, "final-state_part_in_r²SCAN_eV": 0.11}], "in_r²SCAN": {"bader_charge_without_and_with_the_hole_e": [-0.31, -1.11], "correction_for_the_hole's_images_already_included_eV": 2.39}}, {"line": "Si 2p3/2", "atom": "Si5", "which_is": "surface Si bonded to 3 Ge, and to Cl of the species", "atoms_like_it_with_itself": 1, "bond_lengths_ang": {"Ge": [2.39, 2.4, 2.45], "species Cl": [2.08]}, "height_over_the_clean_face's_outermost_heavy_atom_ang": -0.5, "binding_energy_eV": {"r²SCAN": 105.04, "HSE06": 105.08, "PBEsol": 105.05}, "shifts": [{"from": "the substrate's own line", "eV": {"r²SCAN": 0.83, "HSE06": 0.85, "PBEsol": 0.76}, "initial-state_part_in_r²SCAN_eV": 0.66, "final-state_part_in_r²SCAN_eV": 0.17}], "in_r²SCAN": {"bader_charge_without_and_with_the_hole_e": [0.94, 0.12], "correction_for_the_hole's_images_already_included_eV": 2.36}}], "agreement_of_the_functionals": {"shifts_whose_sign_they_agree_on": 6, "shifts_whose_sign_they_disagree_on": 0, "their_mean_span": "0.11 eV, or 6% of the shifts' mean size"}, "clean_face's_top_atoms'_binding_energies_in_r²SCAN_eV": ["Ge bonded to Si and 2 Ge, 0.0 Å deep: 33.40", "Si bonded to 3 Ge, 0.9 Å deep: 104.36", "Ge bonded to 2 Si and Ge, 0.0 Å deep: 33.38", "Ge bonded to 3 Si, 0.1 Å deep: 33.32", "Si bonded to Si and 2 Ge, 0.9 Å deep: 104.31", "Si bonded to 2 Si and Ge, 0.9 Å deep: 104.28", "Ge bonded to Si and 3 Ge, 1.5 Å deep: 33.81", "Si bonded to Si and 3 Ge, 1.6 Å deep: 104.17"], "structure": {"about": "In Å, with z along the outward normal. The atoms with lines are numbered, and the rest of the species and the slab's nearest atoms follow.", "cell_ang": [[11.067, 0.0, 0.0], [0.0, 11.067, 0.0], [0.0, 0.0, 23.0]], "atoms": ["Si1 0.00 0.00 0.00", "Cl2 2.96 -2.78 -0.17", "Cl3 -0.80 -1.64 0.92", "Ge4 0.77 -0.59 -2.15", "Si5 2.54 -2.28 -2.14", "Cl -1.49 1.42 -0.14", "Cl 1.49 0.78 1.15", "Ge 4.38 -1.22 -3.23", "Ge 1.53 -4.11 -3.32", "Si 1.68 1.31 -3.30", "Si -1.09 -1.47 -3.41", "Si 0.26 -2.77 -4.86", "Ge 3.04 0.02 -4.85", "Si -3.21 3.45 -2.55"]}, "run_times": ["the ground state of a slab in VASP, in PBEsol and then r²SCAN, with its answer to a field (77 atoms): 815 s on 16 vCPUs (AMD EPYC).", "the ground state of a slab in VASP, in PBEsol and then r²SCAN and then HSE06 (77 atoms): 984 s on 16 vCPUs (AMD EPYC).", "a core hole of a slab in VASP, in PBEsol and then r²SCAN, 5 runs (77 atoms): 297 to 573 s each on 16 vCPUs (AMD EPYC).", "a core hole of a slab in VASP, in PBEsol and then r²SCAN and then HSE06, 5 runs (77 atoms): 584 to 890 s each on 16 vCPUs (AMD EPYC, Intel Xeon)."]}